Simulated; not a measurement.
{"formula": "LaPO4", "space_group": "P2_1/c", "property": "the electronic and static permittivities, Born charges and optical vibrations at Γ", "method": {"name": "the dielectric response, starting from the crystal as relaxed in HSEsol", "program": "our DFT code", "run_in": "HSEsol", "as_run": ["Our DFT code calculated the response to a field and the vibrations at Γ by perturbation theory in HSEsol, for the relaxed crystal. The force constants come from a coarser k-mesh than usual, and are corrected by the change that r²SCAN shows between the two."], "by_quantity": ["birefringence: HSEsol, of the electrons alone, at long wavelengths; in size", "refractive index: HSEsol, of the electrons alone, at long wavelengths"], "in_general": "Perturbation theory gives the electronic permittivity and, except in most magnets, the Born charges. Where it can't take the ground state's functional, another stands in. Harmonic vibrations give the ions' part. Against measurements, r²SCAN's electronic permittivity was typically 5% off (HSE06's 2%), at worst 31% high or 66% low, and the top frequency 3%. Across 120 crystals, r²SCAN's static permittivity was typically 4% off below 20, and 21% above. Our DFT code gives the electrons' response and force constants. A repeat uses VASP. Our own scripts take slopes where runs give only forces or Berry phases, impose symmetry and sum rules, find the modes, and apply Gonze and Lee's formulas."}, "notes": ["Our DFT code calculated the response to a field and the vibrations at Γ by perturbation theory in HSEsol, for the relaxed crystal. The force constants come from a coarser k-mesh than usual, and are corrected by the change that r²SCAN shows between the two."], "values": {"electronic_permittivity": 3.22, "static_permittivity": 11.4, "refractive_index": 1.795, "birefringence": 0.056, "lowest_optical_vibration_at_Γ_in_cm⁻¹": 89, "highest_vibration_at_Γ_without_the_longitudinal_shift_in_cm⁻¹": 1120, "highest_vibration_at_Γ_with_the_longitudinal_shift_in_cm⁻¹": 1199}, "structure": {"cell": {"a": 6.446, "b": 7.036, "c": 8.211, "beta": 126.27}, "sites": [["La", "4e", 0.1824, 0.1595, 0.283], ["P", "4e", 0.307, 0.6635, 0.1952], ["O", "4e", 0.1151, 0.6696, 0.6188], ["O", "4e", 0.1945, 0.5069, 0.2508], ["O", "4e", 0.3299, 0.6069, 0.0261], ["O", "4e", 0.4189, 0.2156, 0.1291]], "relaxed_in": "HSEsol", "starting_structure": "a measured one from the Crystallography Open Database"}, "notes_on_the_results": {"notes": ["Electronic permittivity ε∞, with the ions held: 3.15 along b, and from 3.16 to 3.35 in the plane of a and c, with a mean of 3.22. Well below the gap and above the vibrations, the mean gives a refractive index of 1.795, and the birefringence is 0.056.", "Born charges in e, as means over directions: La +4.21, P +3.63 (principal values +3.32, +3.42 and +4.15), O1 −1.98 (principal values −2.58, −1.79 and −1.56), O2 −1.97 (principal values −2.88, −1.95 and −1.06), O3 −1.96 (principal values −2.74, −1.88 and −1.26), O4 −1.94 (principal values −2.79, −1.99 and −1.04).", "Static permittivity, with the ions free and the cell held: 10.6 along b, and from 11.1 to 12.4 in the plane of a and c, with a mean of 11.4. Of the 8.13 that the ions add to the mean, 1.66 comes from the vibration at 205 cm⁻¹ (kinetic energy 47% O and 46% La), 1.06 from that at 177 cm⁻¹ (71% O and 19% La) and 1.00 from that at 152 cm⁻¹ (75% O and 16% La). The lowest vibration that adds 0.1 or more is at 92 cm⁻¹ (80% La and 16% O), and adds 0.17. The polar vibrations' mean frequency, weighted by what each adds and taken over inverse squares, is 183 cm⁻¹.", "Optical vibrations at Γ, without the longitudinal shift, run from 89 to 1120 cm⁻¹, and number 69. The lowest one's kinetic energy is 79% La and 15% O, and the highest one's 57% O and 42% P. With the field that a long polar wave brings, the highest frequency in any direction is 1199 cm⁻¹."]}, "run_times": {"this_calculation": ["Our DFT code, HSEsol DFPT Γ-point phonons with their ground state (24 atoms, 12 k-points): 46 min on 16 vCPUs (AMD EPYC).", "Our DFT code, r²SCAN DFPT Γ-point phonons with their ground state, 2 runs (24 atoms): 5.1 min (12 k-points) and 13 min (36 k-points) on 16 vCPUs (Intel Xeon).", "Our DFT code, HSEsol single point (24 atoms, 8 k-points): 72 s on 16 vCPUs (Intel Xeon).", "Our DFT code, HSEsol DFPT permittivity and Born charges with their ground state (24 atoms, 8 k-points): 3.1 min on 16 vCPUs (Intel Xeon).", "Together these used 18 vCPU-hours."]}}